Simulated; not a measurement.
{"formula": "Sc4S3", "space_group": "Cmmm", "property": "surface energy and work function", "of": {"face": "(1 1 0)", "terminations": ["S, with 2 Sc at 1.47 Å beneath it as cut", "2 Sc, with 2 S at 1.47 Å beneath it as cut"]}, "method": {"name": "r²SCAN on a slab", "program": "dft", "known_error": "In our r²SCAN tests, work functions were 0.2 eV too low on average and up to 0.7 (37 faces of 16 crystals), and five elements' mean surface energies within 21% of measurement; compounds' are untested."}, "notes": ["The surface stress is rough: in our test on one face of a metal, it went from 0.8 to 1.9 N/m with the mesh and the thickness.", "The cut breaks 26.4 Sc–Sc (3.61 to 3.62 Å) and 13.2 Sc–S (2.55 to 2.56 Å) bonds per nm², for the two new faces together.", "The slab's two sides differ, so its energy and stress are their means, and any pair of numbers is in the order of the terminations.", "The slab is bare and stoichiometric. A learned potential (PET-OMat) chose its cut and starting positions, from which r²SCAN relaxed it, with its middle held. A reconstruction may have been missed, and no other thickness was tried."], "structure": {"cell": {"a": 7.232, "b": 10.189, "c": 3.638}, "sites": [["Sc", "4g", 0.2498, 0, 0], ["Sc", "4j", 0, 0.2501, 0.5], ["S", "2c", 0.5, 0, 0.5], ["S", "4e", 0.25, 0.25, 0]], "relaxed_in": "r²SCAN", "starting_structure": "a calculated one from the Alexandria database", "slab": {"atoms": 21, "thickness_A": 17.7, "surface_cell": {"a": 3.64, "b": 6.25, "gamma": 90.0}}}, "values": {"mean_surface_energy_J_per_m2": 1.35, "work_function_eV": [4.73, 4.06], "mean_tensile_surface_stress_averaged_over_directions_N_per_m": 1.1, "outer_atoms_move_out_from_slab_middle_A": [{"S": 0.05}, {"Sc": -0.04}]}, "ground_state": {"method": "r²SCAN", "program": "dft", "energy_above_hull_meV_per_atom": 10, "magnetic_order": "none"}, "notes_on_the_results": {"notes": ["Another cut of this face gives 1.36 J/m²."]}, "run_times": {"this_property": ["The learned potential PET-OMat, first guess at the structure, which DFT may not use (7 atoms): 11 s on 4 vCPUs (AMD EPYC).", "The learned potential PET-OMat, screening and relaxations of candidate slabs, 3 runs (at most 112 atoms): from 60 s (1 face) to 2.3 min (13 faces) on 16 vCPUs (AMD EPYC), summing to 4.3 min.", "r²SCAN relaxation in a fixed cell, 2 runs (cell with vacuum, 5 steps): 49 s (28 atoms, 25 k-points) and 90 s (21 atoms, 50 k-points) on 4 vCPUs (Intel Xeon).", "r²SCAN single point, 4 runs: from 24 s (7 atoms, 1,560 k-points) to 2.9 min (21 atoms, 120 k-points, cell with vacuum) on 4 vCPUs (Intel Xeon), summing to 5.4 min.", "r²SCAN relaxation in a fixed cell, 2 runs (cell with vacuum, 5 steps): 45 s (21 atoms, 60 k-points) and 51 s (42 atoms, 30 k-points) on 16 vCPUs (AMD EPYC).", "r²SCAN single point, 4 runs: from 12 s (7 atoms, 1,485 k-points) to 40 s (42 atoms, 75 k-points, cell with vacuum) on 16 vCPUs (AMD EPYC), summing to 1.8 min.", "Together these used 2.6 vCPU-hours.", "These runs were for 4 cuts of its faces together."]}}